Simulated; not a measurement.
{"formula": "Au3NbTe2Se2", "space_group": "Cmm2", "property": "Seebeck coefficient against doping and temperature", "of": {"carriers": "electrons"}, "method": {"name": "Boltzmann equation at a constant relaxation time, on r²SCAN's bands with spin–orbit coupling and without rVV10", "program": "The DFT code and BoltzTraP2 26.3.1", "known_error": "In our only tests with gaps over 1 eV in r²SCAN, on three oxides and TiCoSb, whose gaps reach 2.2 eV, it fell short of all 14 measured coefficients, typically by a third."}, "notes": ["BoltzTraP2 interpolated the bands from 141 k-points that symmetry leaves distinct, and misses further points near the edges by about 1 meV.", "Each mass is that of one parabolic band with as many electrons and the same conductivity or Seebeck coefficient. Those are of the electrons alone, and count the undoped crystal's own among them.", "The values without an axis are for grains of all orientations side by side.", "While one sign of carrier conducts, the coefficient depends on how the relaxation time changes with energy, and not on its length. The second set of values has scattering in proportion to the density of states, which in doped crystals missed measurements by more, nearly always falling short, and sometimes had the wrong sign.", "The highest power factor is sought among the dopings of 10¹⁷ to 10²¹ per cm³ that give the coefficient the carriers' own sign, and leave the Fermi level within 0.5 eV of the gap.", "Doping only moves the Fermi level in the static crystal's bands, which is crude at 10²¹ per cm³. Phonon drag and polarons are left out, and whether the crystal can be so doped or so heated isn't calculated.", "The remaining notes are on the crystal's structure and ground state.", "Without spin–orbit coupling, a narrow gap in r²SCAN+rVV10 of a compound of Sb, Te, Hg or Tl can be too wide as well as too narrow."], "caution": "Some of these results are doubtful; see the notes after them.", "structure": {"cell": {"a": 8.468, "b": 8.817, "c": 6.085}, "sites": [["Au", "2a", 0, 0, 0], ["Au", "4c", 0.25, 0.25, 0.4862], ["Nb", "2a", 0, 0, 0.495], ["Te", "4d", 0.2668, 0, 0.2345], ["Se", "4e", 0, 0.2304, 0.7309]], "relaxed_in": "r²SCAN+rVV10", "starting_structure": "a calculated one from the Open Quantum Materials Database"}, "values": {"net_doping_per_cm3": [1e+18, 1e+19, 1e+20, 1e+21], "seebeck_coefficient_microvolt_per_K": {"300 K": [-430, -246, -141, -96], "600 K": [-643, -448, -273, -135], "900 K": [-549, -535, -344, -168]}, "seebeck_coefficient_with_scattering_by_density_of_states_microvolt_per_K": {"300 K": [-334, -147, -8, 4], "600 K": [-483, -287, -107, 5], "900 K": [-172, -379, -193, -35]}, "seebeck_coefficient_by_axis_microvolt_per_K": {"a": {"300 K": [-428, -242, -128, -89], "600 K": [-629, -434, -260, -129], "900 K": [-521, -526, -336, -165]}, "b": {"300 K": [-427, -246, -167, -101], "600 K": [-664, -469, -295, -143], "900 K": [-528, -549, -358, -176]}, "c": {"300 K": [-434, -250, -141, -97], "600 K": [-643, -448, -273, -134], "900 K": [-593, -533, -341, -164]}}, "conductivity_over_relaxation_time_1e18_per_ohm_m_s": {"300 K": [0.04, 0.37, 2.6, 16], "600 K": [0.02, 0.19, 1.7, 12], "900 K": [0.014, 0.12, 1.1, 9.0]}, "conductivity_over_relaxation_time_by_axis_1e18_per_ohm_m_s": {"a": {"300 K": [0.05, 0.47, 3.1, 17], "600 K": [0.023, 0.22, 2.0, 13], "900 K": [0.015, 0.13, 1.2, 9.5]}, "b": {"300 K": [0.026, 0.24, 1.7, 14], "600 K": [0.014, 0.14, 1.3, 10], "900 K": [0.011, 0.095, 0.92, 7.6]}, "c": {"300 K": [0.044, 0.41, 2.9, 18], "600 K": [0.022, 0.22, 1.9, 14], "900 K": [0.015, 0.13, 1.3, 10]}}, "undoped_seebeck_coefficient_microvolt_per_K": {"600 K": 459, "900 K": 409}, "undoped_seebeck_coefficient_with_scattering_by_density_of_states_microvolt_per_K": {"600 K": 710, "900 K": 517}, "undoped_seebeck_coefficient_by_axis_microvolt_per_K": {"a": {"600 K": 516, "900 K": 429}, "b": {"600 K": 534, "900 K": 468}, "c": {"600 K": 303, "900 K": 318}}, "undoped_conductivity_over_relaxation_time_1e18_per_ohm_m_s": {"600 K": 0.00018, "900 K": 0.011}, "undoped_conductivity_over_relaxation_time_by_axis_1e18_per_ohm_m_s": {"a": {"600 K": 0.00023, "900 K": 0.013}, "b": {"600 K": 0.00015, "900 K": 0.0099}, "c": {"600 K": 0.00016, "900 K": 0.0094}}, "undoped_carriers_of_each_sign_per_cm3": {"600 K": 2300000000000000.0, "900 K": 1.9e+17}, "fermi_level_above_the_conduction_band_bottom_eV": {"300 K": [-0.06, 0.0, 0.09, 0.2], "600 K": [-0.23, -0.11, 0.02, 0.16], "900 K": [-0.44, -0.26, -0.08, 0.11]}, "conductivity_mass_in_electron_masses": {"300 K": [0.7, 0.75, 1.1, 1.7], "600 K": [1.4, 1.4, 1.6, 2.3], "900 K": [2.4, 2.4, 2.5, 3.1]}, "seebeck_mass_in_electron_masses": {"300 K": [0.61, 0.66, 1.2, 3.4], "600 K": [1.6, 1.6, 1.9, 2.6], "900 K": [2.2, 2.2, 2.2, 2.4]}, "highest_power_factor_over_relaxation_time_1e10_W_per_m_K2_s": {"300 K": 15, "600 K": 23, "900 K": 26}, "doping_at_that_power_factor_per_cm3": {"300 K": 8e+20, "600 K": 7e+20, "900 K": 9e+20}, "seebeck_coefficient_at_that_power_factor_microvolt_per_K": {"300 K": -106, "600 K": -157, "900 K": -179}, "gap_of_these_bands_eV": 1.01}, "ground_state": {"method": "r²SCAN+rVV10", "program": "dft", "energy_above_hull_meV_per_atom": 129, "magnetic_order": "none"}, "notes_on_the_results": {"notes": ["The undoped crystal's own electrons and holes change the coefficient by 10 μV/K or more up to 10¹⁸ per cm³ at 900 K, and the second set's often at heavier doping and lower temperature too. Those values hang on the gap, and on giving electrons and holes the same relaxation time. r²SCAN usually makes a gap too narrow. HSE06 gives these bands a gap of 1.46 eV.", "The bands have a gap of 1.01 eV, against a gap of 1.05 eV without spin–orbit coupling.", "Within 0.3 eV of their bottom, the conduction bands have minima at Γ (one valley), at a point near k = (0, 1, 0.25) (2 valleys, 0.17 eV higher) and at a point near k = (0.7, 0.27, 0.5) (4 valleys, 0.20 eV higher). Here k is in the reciprocal axes of the conventional cell. Valleys with a barrier of under 15 meV between them count as one.", "The undoped values hang on the gap, and the coefficient above all on the assumption that electrons and holes have the same relaxation time. At 600 K they hold only for a perfect crystal, since a real one's defects can outnumber so few carriers. At 300 K the gap is too wide for the sums to give them."]}, "run_times": {"this_property": ["r²SCAN single point, 2 runs (8 atoms): 9 s (36 k-points) and 22 s (180 k-points) on 4 vCPUs (AMD EPYC).", "r²SCAN single point with band energies, 3 runs (8 atoms, 36 k-points): from 13 s (bands at 7 k-points) to 27 s (bands at 70 k-points) on 4 vCPUs (AMD EPYC), summing to 57 s.", "r²SCAN+SOC single point with band energies, 3 runs (8 atoms, 36 k-points): from 12 s (bands at 39 k-points) to 23 s (bands at 34 k-points) on 16 vCPUs, summing to 57 s.", "r²SCAN+SOC single point with band energies (8 atoms, 36 k-points, bands at 4 k-points): 38 s on 4 vCPUs (Intel Xeon).", "BoltzTraP2, band interpolation and Boltzmann transport (8 atoms, 18 bands, 141 irreducible k-points): 10 s on 4 vCPUs (Intel Xeon).", "BoltzTraP2, band interpolation and search for valleys (8 atoms, 18 bands, 141 irreducible k-points): 8 s on 4 vCPUs (Intel Xeon).", "Together these used 25 vCPU-minutes."]}}